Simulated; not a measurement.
{"formula": "SrCa3Au2", "space_group": "C2/m", "property": "relaxed structure and formation energy", "method": {"name": "r²SCAN", "program": "dft", "known_error": "On alloys and other crystals with few anions or none in our tests, it missed measured formation enthalpies by 0.05 eV per atom and volumes by 1.5% on average. Its competing phases and elements may have used any of our builds. Put on one zero, their energies agreed within 0.13 meV per atom in nine of ten, but about one magnetic run in fifty ended in another state."}, "notes": ["The values with spin–orbit coupling rest on a further run, with no atom moved. All the others leave it out.", "The hull is built from a list of measured and predicted phases of these elements, in the same method. Most of those were relaxed by a learned potential and then loosely by DFT, which in a few left the potential's cell as it was.", "In our tests the cohesive energies of 22 transition metals missed by 0.4 eV per atom on average, and a compound carries its elements' errors in proportion.", "The states at the Fermi level are averaged over about 0.1 eV.", "A label such as Ca1 counts that element's sites, in the structure's order.", "The formation energy is relative to fcc Sr (ferromagnetic in r²SCAN, unlike the real metal; the moments lower that metal by about 8 meV per Sr atom), fcc Ca and fcc Au."], "caution": "Some of these results are doubtful; see the notes after them.", "values": {"formation_energy_eV_per_atom": -0.577, "energy_above_hull_meV_per_atom": 57, "cohesive_energy_eV_per_atom": 3.06, "band_gap_eV": 0.0, "states_at_fermi_level_per_eV_per_atom": 0.67, "unenhanced_sommerfeld_coefficient_mJ_per_K2_per_mol_of_atoms": 1.57, "density_g_per_cm3": 5.21, "volume_Å3_per_atom": 31.96, "magnetic_order": "none", "formation_energy_with_spin_orbit_eV_per_atom": -0.585, "band_gap_with_spin_orbit_eV": 0.0, "states_at_fermi_level_with_spin_orbit_per_eV_per_atom": 0.66, "dimensions_of_bonding": 3, "is_polar": false, "nearest_neighbours_Å": {"Au–Au": 2.93, "Ca–Au": 2.99, "Sr–Au": 3.28}, "neighbours": {"Sr": "6 Au (2 at 3.28, 2 at 3.33 and 2 at 3.41 Å), 6 Ca at 3.79 to 4.16 Å and 2 Sr at 4.11 Å", "Ca1": "3 Au (2 at 2.99 and 1 at 3.76 Å, the nearest two 87° apart), 3 Ca (2 at 3.56 and 1 at 3.60 Å) and 1 Sr at 3.82 Å", "Ca2": "3 Au (2 at 3.00 and 1 at 3.02 Å), 5 Ca (2 at 3.56, 2 at 3.66 and 1 at 3.79 Å) and 3 Sr (1 at 3.79 and 2 at 4.03 Å)", "Ca3": "3 Au (2 at 3.07 and 1 at 3.19 Å), 9 Ca at 3.74 to 4.20 Å and 2 Sr at 4.16 Å", "Au1": "6 Ca (5 at 3.00 to 3.19 and 1 at 3.76 Å) and 2 Sr at 3.41 Å", "Au2": "1 Au at 2.93 Å, 3 Ca (2 at 2.99 and 1 at 3.02 Å) and 4 Sr (2 at 3.28 and 2 at 3.33 Å)"}, "lowest_mixture_of_other_formulas": [{"formula": "SrCaAu", "space_group": "Pbca", "share_of_atoms": 0.5, "formation_energy_eV_per_atom": -0.623, "structure_is_from": "Alexandria"}, {"formula": "Ca7Au3", "space_group": "Pnma", "share_of_atoms": 0.278, "formation_energy_eV_per_atom": -0.596, "structure_is_by_analogy": true}, {"formula": "Ca5Au3", "space_group": "I4/mcm", "share_of_atoms": 0.222, "formation_energy_eV_per_atom": -0.71, "structure_is_from": "the Materials Project"}], "energy_above_that_mixture_meV_per_atom": 57}, "structure": {"cell": {"a": 18.721, "b": 4.113, "c": 10.46, "beta": 107.73}, "sites": [["Sr", "4i", 0.1117, 0, 0.1345], ["Ca", "4i", 0.0358, 0, 0.6804], ["Ca", "4i", 0.3136, 0, 0.1309], ["Ca", "4i", 0.3341, 0, 0.5032], ["Au", "4i", 0.2417, 0, 0.7135], ["Au", "4i", 0.4722, 0, 0.1167]], "relaxed_in": "r²SCAN", "before_relaxation": {"source": "a calculated one from the Alexandria database", "space_group": "C2/m", "cell": {"a": 18.481, "b": 4.445, "c": 10.142, "beta": 113.88}, "sites": [["Sr", "4i", 0.1173, 0, 0.1399], ["Ca", "4i", 0.0372, 0, 0.6863], ["Ca", "4i", 0.3189, 0, 0.105], ["Ca", "4i", 0.3392, 0, 0.501], ["Au", "4i", 0.2283, 0, 0.7406], ["Au", "4i", 0.4881, 0, 0.1378]]}}, "notes_on_the_results": {"notes": ["DFT reaches this structure both by itself and after a learned potential has taken the relaxation's first steps. No distortion of lower symmetry was looked for, except any that an order of spins or orbitals brings, so the crystal may be unstable against one.", "The crystal's relaxation moved far from the starting structure.", "Another structure of this formula, one built by analogy with a form of SrCa₃Cd₂, in space group Pmc2_1, lies 46 meV per atom below the crystal. That structure has a formation energy of −0.623 eV per atom and 30.1 Å³ per atom, and is listed with 12 atoms in its primitive cell. On its own mesh of k-points, that structure's gap is zero in r²SCAN.", "The Ca₇Au₃ in the mixture lies 2 meV per atom below a measured form, which is in space group Pbca (COD 1510484).", "No lower state came from starting with parallel or opposed spins."]}, "run_times": {"relaxation_and_ground_state": ["The learned potential PET-MAD, first guess at the structure, which DFT may not use (12 atoms): 20 s on 4 vCPUs (AMD EPYC).", "r²SCAN single point, 3 runs (12 atoms): from 28 s (96 k-points, light settings) to 78 s (24 k-points, spin-polarised) on 4 vCPUs (Intel Xeon), summing to 2.6 min.", "r²SCAN single point, 10 runs (12 atoms): from 10 s to 80 s (both of those: 96 k-points, spin-polarised, light settings) on 16 vCPUs, summing to 4.3 min.", "r²SCAN relaxation, 4 runs (12 atoms): from 5 s (60 k-points, 2 steps) to 35 s (108 k-points, 6 steps) on 16 vCPUs, summing to 69 s.", "r²SCAN single point with band energies (12 atoms, 120 k-points, bands at 168 k-points): 13 s on 16 vCPUs (AMD EPYC).", "r²SCAN single point with density of states (12 atoms, 60 k-points, 480-point k-mesh for the density of states): 16 s on 16 vCPUs (Intel Xeon).", "r²SCAN+SOC single point with density of states (12 atoms, 60 k-points, 480-point k-mesh for the density of states): 1.8 min on 16 vCPUs (Intel Xeon).", "Together these used 2.3 vCPU-hours."]}}